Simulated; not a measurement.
{"formula": "BiGaTeO6", "space_group": "P312", "property": "pair of antisites", "of": {"defect": "Ga and Te on each other's sites", "charge": 0}, "method": {"name": "r²SCAN supercell, relaxed in a fixed cell", "program": "dft", "known_error": "It wasn't checked against measurement; in our tests larger cells changed it by up to 0.52 eV, and may change it by more where the two atoms aren't neighbours or leave their sites."}, "notes": ["Two nearby atoms of unlike elements, from among Bi, Ga and Te, were exchanged in a supercell of 72 atoms that repeats every 10.0 Å, and all atoms were relaxed in the fixed cell.", "Only the neutral defect was calculated, though in a crystal with a gap a charged one may cost less.", "The values leave out spin–orbit coupling.", "The remaining notes are on the crystal's structure and ground state.", "With spin–orbit coupling a gap in r²SCAN is usually too narrow, so it needn't be nearer the real one than the gap without."], "structure": {"cell": {"a": 5.163, "c": 5.01}, "sites": [["Bi", "1a", 0, 0, 0], ["Ga", "1d", "1/3", "2/3", 0.5], ["Te", "1f", "2/3", "1/3", 0.5], ["O", "6l", 0.3741, 0.0073, 0.2854]], "relaxed_in": "r²SCAN", "starting_structure": "a calculated one from the Open Quantum Materials Database"}, "values": {"energy_to_exchange_two_nearby_atoms_eV": 1.92}, "ground_state": {"method": "r²SCAN", "program": "dft", "energy_above_hull_meV_per_atom": 0, "magnetic_order": "none"}, "notes_on_the_results": {"notes": ["The cheapest pair is Ga–Te (2.98 Å), whose exchange takes 1.92 eV.", "The mean distance to the atoms that were nearest to each site goes from 1.98 to 1.93 Å with Te on Ga's site (6 O) and from 1.93 to 1.99 Å with Ga on Te's site (6 O, which end at 1.92 to 2.11 Å).", "The crystal's gap in r²SCAN is 2.84 eV, and the swap leaves no level deep in it, and no free electrons or holes. Its empty levels lie down to about 0.1 eV under the conduction band.", "A learned potential (PET-OMat) gave DFT its first guess, and found no other low minimum by pushing the atoms around this pair, leaving aside any in which it goes back. Further pairs were relaxed only with that potential, which puts Bi–Te (3.89 Å) and Bi–Ga (3.89 Å) higher, though it can misrank them.", "The remaining notes are on the crystal's structure and ground state.", "Without spin–orbit coupling, a wide gap in r²SCAN of an oxide of Bi is typically within about 10% of the measured edge of absorption."]}, "run_times": {"this_property": ["The learned potential PET-OMat, relaxations of a supercell with an antisite pair (72 atoms, 3 defect positions): 60 s on 16 vCPUs (Intel Xeon).", "r²SCAN relaxation in a fixed cell, 2 runs (72 atoms, 2×2×2 k-mesh, 6 steps): 25 to 29 s each on 16 vCPUs (AMD EPYC).", "r²SCAN single point, 3 runs (72 atoms): from 29 s (2×2×2 k-mesh, spin-polarised) to 40 s (3×3×3 k-mesh) on 16 vCPUs (AMD EPYC), summing to 1.7 min.", "r²SCAN single point (9 atoms, 6×6×6 k-mesh): 11 s on 4 vCPUs (AMD EPYC).", "Together these used 58 vCPU-minutes.", "Its runs, timed or not, include those on the perfect crystal."]}}